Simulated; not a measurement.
{"formula": "C5H3CuN5O2", "space_group": "C2/c", "property": "band gap", "method": {"name": "HSE06, without phonons or spin–orbit coupling", "program": "dft", "known_error": "In our tests on nine magnetic oxides of copper, HSE06's gap was always wider than the measured one, by 1.4 eV on average."}, "notes": ["Whether the gap is direct is judged in the zone of the magnetic cell, which is twice as large as the crystal's primitive cell and folds its bands.", "Excitations within a partly filled d shell can absorb light far below this gap.", "The remaining notes are on the crystal's structure and ground state.", "r²SCAN makes azides too stable beside N₂. So an azide can seem stable though the real one would release energy by giving off N₂.", "r²SCAN+rVV10 can choose the wrong magnetic order, or give one to a crystal that really has none."], "values": {"band_gap_eV": 2.96, "gap_type": "direct", "least_direct_gap_eV": 2.96, "sizes_of_the_largest_moments_within_atomic_spheres_μB": {"Cu": 0.74}}, "structure": {"cell": {"a": 9.862, "b": 11.284, "c": 12.748, "beta": 99.28}, "sites": [["Cu", "4e", 0, 0.1054, 0.25], ["Cu", "4e", 0, 0.8224, 0.25], ["C", "8f", 0.0441, 0.2877, 0.0858], ["C", "8f", 0.1237, 0.3661, 0.0384], ["C", "8f", 0.2113, 0.3156, 0.683], ["C", "8f", 0.2293, 0.2453, 0.2135], ["C", "8f", 0.2609, 0.3773, 0.0825], ["O", "8f", 0.0863, 0.2953, 0.6503], ["O", "8f", 0.2083, 0.1232, 0.3601], ["N", "8f", 0.0599, 0.0232, 0.6579], ["N", "8f", 0.0978, 0.2283, 0.1738], ["N", "8f", 0.1796, 0.0283, 0.6495], ["N", "8f", 0.1869, 0.1844, 0.8306], ["N", "8f", 0.2059, 0.4631, 0.3579], ["H", "8f", 0.0628, 0.2712, 0.4459], ["H", "8f", 0.0809, 0.4141, 0.9675], ["H", "8f", 0.1687, 0.0647, 0.9498]], "relaxed_in": "r²SCAN+rVV10", "starting_structure": "a measured one from the Crystallography Open Database"}, "ground_state": {"method": "r²SCAN+rVV10", "program": "dft", "energy_above_hull_meV_per_atom": 315, "band_gap_eV": 0.85, "magnetic_order": "antiferromagnetic"}, "notes_on_the_results": {"notes": ["The remaining notes are on the crystal's structure and ground state.", "Its volume ends 6% smaller than in the measured structure from which it began. The calculation leaves out thermal and zero-point expansion."]}, "run_times": {"this_property": ["HSE06 single point with band energies (128 atoms, 4 k-points, bands at 2 k-points, spin-polarised): 1.9 min on 32 vCPUs (AMD EPYC)."]}}